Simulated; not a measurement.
{"formula": "Sc5TiAl4", "space_group": "P4/mmm", "property": "Bader charges", "method": {"name": "r²SCAN, with Bader's analysis of the density", "program": "our DFT code", "known_error": "In our tests on over 100 crystals, our DFT code's and VASP's mean charges of an element differed by 0.01 e in the median, and by about 0.3 e at most, in perchlorates, where our DFT code's match a calculation with all the electrons."}, "notes": ["Sites are numbered by element in the order of the structure's list, and are given only where an element's atoms differ by 0.05 e or more.", "A Bader charge is not an oxidation state: in a salt it's usually smaller, and in an alloy it also counts how the atoms share the space.", "Our own script averages the atoms' charges, and gives any maximum of the density on a bond between two like atoms of a non-metal or metalloid to those atoms.", "Electrons between the atoms, as in an electride, count as an atom's unless the density has a maximum there."], "caution": "The crystal's structure or ground state is in some doubt; see the notes after the results.", "structure": {"cell": {"a": 3.36, "c": 17.388}, "sites": [["Sc", "1a", 0, 0, 0], ["Sc", "2g", 0, 0, 0.1953], ["Sc", "2g", 0, 0, 0.3929], ["Ti", "1d", 0.5, 0.5, 0.5], ["Al", "2h", 0.5, 0.5, 0.0975], ["Al", "2h", 0.5, 0.5, 0.2948]], "relaxed_in": "r²SCAN", "starting_structure": "a calculated one from the Alexandria database"}, "values": {"mean_charges_e": {"Sc": 1.25, "Ti": -0.79, "Al": -1.37}, "charges_of_unlike_sites_e": {"Sc1": 1.29, "Sc2": 1.3, "Sc3": 1.19, "Al1": -1.3, "Al2": -1.43}, "mean_basin_volumes_Å3": {"Sc": 13.0, "Ti": 25.6, "Al": 26.5}}, "ground_state": {"method": "r²SCAN", "program": "our DFT code", "energy_above_hull_meV_per_atom": 40, "magnetic_order": "antiferromagnetic"}, "notes_on_the_results": {"notes": ["The remaining notes are on the crystal's structure and ground state.", "Only some starts reach its moments, and DFT often gives such a metal moments that the real one lacks, so this one's may not be real."]}, "run_times": {"this_property": ["Our DFT code, r²SCAN single point with Bader charges (20 atoms, 256 k-points, spin-polarised): 46 s on 16 vCPUs (AMD EPYC)."]}}